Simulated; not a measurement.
{"formula": "Cs2LiScCl6", "space_group": "R-3m", "property": "spin–orbit splittings at the band edges", "method": {"name": "r²SCAN with spin–orbit coupling", "program": "dft", "known_error": "In our tests on 11 semiconductors with no atom heavier than tellurium, r²SCAN's split-off energies were typically 5% under the measured ones (in Carrier and Wei, arXiv:cond-mat/0403409), while its gaps are usually too narrow, and its spin splittings have had only one test against measurement (Sakano et al., arXiv:1205.3005)."}, "notes": ["The bands, and so the gap, were made self-consistent with spin–orbit coupling, with no atom moved.", "The crystal has an inversion, which with time reversal keeps every level twofold, so no band's spins are split.", "The remaining notes are on the crystal's structure and ground state.", "The gap of a halide in r²SCAN+rVV10 is typically 25 to 35% too narrow, by our tests."], "structure": {"cell": {"a": 7.224, "c": 35.647}, "sites": [["Cs", "6c", 0, 0, 0.1261], ["Cs", "6c", 0, 0, 0.2893], ["Li", "6c", 0, 0, 0.4109], ["Sc", "3a", 0, 0, 0], ["Sc", "3b", 0, 0, 0.5], ["Cl", "18h", 0.1588, 0.8412, 0.4583], ["Cl", "18h", 0.1627, 0.8373, 0.0401]], "relaxed_in": "r²SCAN+rVV10", "starting_structure": "a measured one from the Crystallography Open Database"}, "values": {"r²SCAN_gap_without_the_coupling_eV": 4.28, "r²SCAN_gap_with_the_coupling_eV": 4.27, "valence_top_at": "Γ", "conduction_bottom_at": "Γ", "valence_spin_splitting_meV": 0, "valence_spin_splitting_coefficient_α_eV_Å": 0, "conduction_spin_splitting_meV": 0, "conduction_spin_splitting_coefficient_α_eV_Å": 0}, "ground_state": {"method": "r²SCAN+rVV10", "program": "dft", "energy_above_hull_meV_per_atom": 0, "magnetic_order": "none"}, "notes_on_the_results": {"notes": ["Without the coupling, neither edge is a threefold level that lies clear of the other bands, so no split-off energy is given."]}, "run_times": {"this_property": ["r²SCAN single point, 2 runs (20 atoms): 8 s (25 k-points) and 22 s (108 k-points) on 4 vCPUs (AMD EPYC).", "r²SCAN single point with band energies (20 atoms, 25 k-points, bands at 26 k-points): 11 s on 16 vCPUs (AMD EPYC).", "r²SCAN single point with band energies (20 atoms, 25 k-points, bands at 3 k-points): 10 s on 4 vCPUs (AMD EPYC).", "r²SCAN+SOC single point with band energies (20 atoms, 25 k-points, with a search for the band edges over many further k-points): 20 s on 16 vCPUs (AMD EPYC).", "Together these used 11 vCPU-minutes."]}}